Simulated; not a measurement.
{"conductor": "Ir (fcc)", "boundary": "Σ3 (111)[1-10] symmetric tilt boundary (the coherent twin)", "disorientation_deg": 60.0, "guest": "O", "series": ["The resistance that guests add to the Σ3 (111)[1-10] symmetric tilt boundary of Ir (fcc)", "The resistance that O adds to conductors' grain boundaries"], "method": "Landauer transmission at zero bias between two semi-infinite perfect crystals, from plane-wave PAW DFT in our DFT code, in r²SCAN, PBEsol, LAK (the meta-GGA of Lebeda, Aschebrock and Kümmel) and PBEsol+SOC (with spin–orbit coupling), all on one structure. The junction's potential comes from a slab of 69 atoms, with about 15 Å or more of each crystal, k-points that span 38 Å or more, a Gaussian smearing of 0.1 eV and no search for lower electronic states. Each crystal's potential comes from a bulk run of its own. The plane waves fade out smoothly around 570 eV in r²SCAN, 510 eV in PBEsol, 570 eV in LAK and 510 eV in PBEsol+SOC. The conductance per area, G, is averaged over the electrons' energies at 300 K, with the atoms at rest, and is summed over 1,097 inequivalent k-points in r²SCAN, which the program refined. With G₁ and G₂ the perfect crystals' ballistic conductances, the specific resistance is 1/G − (1/G₁ + 1/G₂)/2, a formula that takes the arriving electrons' directions to be randomised. 1 fΩ m² is 10⁻¹⁵ Ω m². Those sizes and methods are of the cell with 5.21 guests per nm². The clean boundary has the same cutoffs, in its own repeat.", "structure_found_by": "The clean boundary is flat, ordered and at 0 K. 3,887 trials on interatomic potentials, ranked by the learned potential PET-MAD, proposed its forms. r²SCAN relaxed the best in a periodic bicrystal, whose boundaries are about 13 Å apart, and this is the lowest that ended soundly, or the simplest that ties with it. It was then set between two perfect crystals at r²SCAN's lattice, which were held at the offset of that bicrystal's grains, and r²SCAN relaxed the 20 Å between them again, in a slab with about 7 Å or more of each. At 1.3 guests per nm², a learned potential proposed the guest's sites, r²SCAN relaxed 8 of them, and the lowest sound one was taken. Each denser cell starts from that site in a smaller repeat, with no new search, so it needn't be the lowest form at its coverage, and whether it would form wasn't calculated. Every cell was relaxed as a bicrystal with guests at one of its two boundaries, whose grains could part and slide, and then between perfect crystals as the clean one was. The guests are an ordered array, and not a random one. The dilute guest had no moment over 0.1 μB, so no cell has spin.", "tests": "On 15 ordered grain boundaries in 11 conductors, 25 Å of each crystal in the slab changed the resistance by at most 0.5%. Relaxing a region about 10 Å thicker around each of those boundaries changed its resistance by at most 2%. As a second code, SIESTA with TBtrans repeated 200 of our smaller ordered boundaries in PBEsol, on the same structures and by the same formula. Of those, 95 had a guest, and 183 were drawn at random. It gave no result on 2 more. Our DFT code's whole resistance differed from SIESTA's by a median 1.3%, and by at most 20%. In seven null tests, in which the guest was the host's own atom in a shaken supercell, the resistance came within 1.5% of the clean boundary's, and our margin for a real change is twice that. Without the refined run, what the guests add in the main method moved by a median 0.2% of the clean boundary's resistance, and by at most 3%, in 51 cells of 19 cases. A null test at copper's coherent twin was then 3.6% off, so without that run the margin is 7% at a boundary that reflects under a tenth.", "lab_check": "We found no usable measurement of what a known amount of an impurity adds to a boundary's resistance. On elemental metals' clean boundaries this method missed its lab check, as in earlier studies, since real polycrystals resisted up to several times as much.", "the_dilute_site": {"about": "In r²SCAN, PBEsol and RPBE, on r²SCAN's structures, scaled to each method's lattice, at a fixed length and at 0 K. A negative energy favours the boundary over the guest's lowest site in the bulk. In 20 tests, twice the area moved such an energy by about 0.04 eV on average (3 to 6% of the mean size), and by 0.2 eV at most. The lab check above isn't of these energies.", "sort": "in place of Ir", "distance_from_the_boundary's_plane_A": 3.44, "segregation_energy_eV": {"r²SCAN": -0.19, "PBEsol": -0.16, "RPBE": -0.15}}, "by_coverage": [{"guests_per_nm2": 1.3, "guests'_spacing_along_their_rows_and_between_those_A": [9.4, 8.2], "doubts": ["Some of these results are doubtful; see the notes after them."], "results": {"r²SCAN": {"specific_resistance_fOhm_m2": 0.218, "conductance_per_fOhm_m2": 1.339, "perfect_crystal's_ballistic_conductance_per_fOhm_m2": 1.89, "percent_of_channels_reflected": 29.2, "program's_estimate_of_the_k_sum's_error_in_the_conductance_percent": 0.8}, "PBEsol": {"specific_resistance_fOhm_m2": 0.214, "conductance_per_fOhm_m2": 1.359, "perfect_crystal's_ballistic_conductance_per_fOhm_m2": 1.92, "percent_of_channels_reflected": 29.1, "program's_estimate_of_the_k_sum's_error_in_the_conductance_percent": 0.7}, "LAK": {"specific_resistance_fOhm_m2": 0.226, "conductance_per_fOhm_m2": 1.31, "perfect_crystal's_ballistic_conductance_per_fOhm_m2": 1.86, "percent_of_channels_reflected": 29.6, "program's_estimate_of_the_k_sum's_error_in_the_conductance_percent": 0.6}, "PBEsol+SOC": {"specific_resistance_fOhm_m2": 0.255, "conductance_per_fOhm_m2": 1.24, "perfect_crystal's_ballistic_conductance_per_fOhm_m2": 1.81, "percent_of_channels_reflected": 31.6, "program's_estimate_of_the_k_sum's_error_in_the_conductance_percent": 0.8}}, "clean_boundary's_specific_resistance_fOhm_m2": {"r²SCAN": 0.0979, "PBEsol": 0.0965, "LAK": 0.0996, "PBEsol+SOC": 0.137}, "added_resistance_fOhm_m2": {"r²SCAN": 0.12, "PBEsol": 0.117, "LAK": 0.126, "PBEsol+SOC": 0.118}, "added_as_percent_of_the_clean": {"r²SCAN": 123, "PBEsol": 122, "LAK": 126, "PBEsol+SOC": 85}, "agreement": "All 4 methods with a value have it raise the resistance, by 85% to 126%.", "in_r²SCAN": {"guest's_neighbours_within_1.25_times_its_shortest_bonds_A": {"Ir": [1.98, 1.98, 1.98]}, "widening_over_the_clean_boundary_A": -0.01, "grains'_slide_from_the_start_A": 0.0, "largest_change_in_a_distance_under_3.5_A_from_the_start_A": 0.01, "guest's_Bader_charge_e": -0.85}, "notes_on_the_results": {"doubts": ["In r²SCAN and PBEsol and LAK and PBEsol+SOC this cell or the clean one lacks the second, refined self-consistent run, so their difference is less sure."]}}, {"guests_per_nm2": 3.12, "guests'_spacing_along_their_rows_and_between_those_A": [4.7, 6.8], "doubts": ["Some of these results are doubtful; see the notes after them."], "results": {"r²SCAN": {"specific_resistance_fOhm_m2": 0.392, "conductance_per_fOhm_m2": 1.084, "perfect_crystal's_ballistic_conductance_per_fOhm_m2": 1.89, "percent_of_channels_reflected": 42.6, "program's_estimate_of_the_k_sum's_error_in_the_conductance_percent": 0.9}, "PBEsol": {"specific_resistance_fOhm_m2": 0.387, "conductance_per_fOhm_m2": 1.099, "perfect_crystal's_ballistic_conductance_per_fOhm_m2": 1.91, "percent_of_channels_reflected": 42.5, "program's_estimate_of_the_k_sum's_error_in_the_conductance_percent": 0.9}, "LAK": {"specific_resistance_fOhm_m2": 0.406, "conductance_per_fOhm_m2": 1.058, "perfect_crystal's_ballistic_conductance_per_fOhm_m2": 1.86, "percent_of_channels_reflected": 43.0, "program's_estimate_of_the_k_sum's_error_in_the_conductance_percent": 1.0}, "PBEsol+SOC": {"specific_resistance_fOhm_m2": 0.431, "conductance_per_fOhm_m2": 1.019, "perfect_crystal's_ballistic_conductance_per_fOhm_m2": 1.82, "percent_of_channels_reflected": 43.9, "program's_estimate_of_the_k_sum's_error_in_the_conductance_percent": 0.9}}, "clean_boundary's_specific_resistance_fOhm_m2": {"r²SCAN": 0.0979, "PBEsol": 0.0965, "LAK": 0.0996, "PBEsol+SOC": 0.137}, "added_resistance_fOhm_m2": {"r²SCAN": 0.295, "PBEsol": 0.291, "LAK": 0.307, "PBEsol+SOC": 0.293}, "added_as_percent_of_the_clean": {"r²SCAN": 301, "PBEsol": 301, "LAK": 308, "PBEsol+SOC": 213}, "agreement": "All 4 methods with a value have it raise the resistance, by 213% to 308%.", "in_r²SCAN": {"guest's_neighbours_within_1.25_times_its_shortest_bonds_A": {"Ir": [1.98, 1.99, 1.99]}, "widening_over_the_clean_boundary_A": -0.03, "grains'_slide_from_the_start_A": 0.01, "largest_change_in_a_distance_under_3.5_A_from_the_start_A": 0.35, "guest's_Bader_charge_e": -0.85}, "notes_on_the_results": {"doubts": ["In r²SCAN and PBEsol and LAK and PBEsol+SOC this cell or the clean one lacks the second, refined self-consistent run, so their difference is less sure."]}}, {"guests_per_nm2": 5.21, "guests'_spacing_along_their_rows_and_between_those_A": [4.7, 4.1], "doubts": ["Some of these results are doubtful; see the notes after them."], "results": {"r²SCAN": {"specific_resistance_fOhm_m2": 0.735, "conductance_per_fOhm_m2": 0.7918, "perfect_crystal's_ballistic_conductance_per_fOhm_m2": 1.9, "percent_of_channels_reflected": 58.2, "program's_estimate_of_the_k_sum's_error_in_the_conductance_percent": 1.0}, "PBEsol": {"specific_resistance_fOhm_m2": 0.708, "conductance_per_fOhm_m2": 0.8133, "perfect_crystal's_ballistic_conductance_per_fOhm_m2": 1.92, "percent_of_channels_reflected": 57.5, "program's_estimate_of_the_k_sum's_error_in_the_conductance_percent": 1.0}, "LAK": {"specific_resistance_fOhm_m2": 0.779, "conductance_per_fOhm_m2": 0.7585, "perfect_crystal's_ballistic_conductance_per_fOhm_m2": 1.85, "percent_of_channels_reflected": 59.1, "program's_estimate_of_the_k_sum's_error_in_the_conductance_percent": 1.0}, "PBEsol+SOC": {"specific_resistance_fOhm_m2": 0.765, "conductance_per_fOhm_m2": 0.7595, "perfect_crystal's_ballistic_conductance_per_fOhm_m2": 1.81, "percent_of_channels_reflected": 58.1, "program's_estimate_of_the_k_sum's_error_in_the_conductance_percent": 0.9}}, "clean_boundary's_specific_resistance_fOhm_m2": {"r²SCAN": 0.0979, "PBEsol": 0.0965, "LAK": 0.0996, "PBEsol+SOC": 0.137}, "added_resistance_fOhm_m2": {"r²SCAN": 0.637, "PBEsol": 0.611, "LAK": 0.679, "PBEsol+SOC": 0.628}, "added_as_percent_of_the_clean": {"r²SCAN": 651, "PBEsol": 633, "LAK": 682, "PBEsol+SOC": 457}, "agreement": "All 4 methods with a value have it raise the resistance, by 457% to 682%.", "in_r²SCAN": {"guest's_neighbours_within_1.25_times_its_shortest_bonds_A": {"Ir": [2.0, 2.0, 2.0]}, "widening_over_the_clean_boundary_A": -0.04, "grains'_slide_from_the_start_A": 0.0, "largest_change_in_a_distance_under_3.5_A_from_the_start_A": 0.09, "guest's_Bader_charge_e": -0.85}, "notes_on_the_results": {"doubts": ["In r²SCAN and PBEsol and LAK and PBEsol+SOC this cell or the clean one lacks the second, refined self-consistent run, so their difference is less sure."]}}], "the_boundary": {"about": "In r²SCAN, for the clean boundary in the periodic bicrystal. A bond joins atoms within 3.28 Å. An atom is disturbed if its neighbours lie, as a root mean square, over a tenth of the shortest bond from their places in either grain. So small an energy is sensitive to the k-points. ", "lattice_constants_A": [3.845, 3.845, 3.845], "energy_J_m2": 0.236, "excess_volume_A3_per_A2": 0.0, "repeat's_area_A2": 6.4, "the_boundary's_plane_is": "a mirror", "disturbed_atoms_per_nm2": 15.6, "net_bonds_missing_per_nm2": 0.0, "shortest_distances_A": {"bicrystal": {"Ir–Ir": 2.71}, "bulk": {"Ir–Ir": 2.72}}}, "structure_at_5.21_guests_per_nm2": {"guest's_place_among_the_atoms_between_counted_from_0": 9, "repeat_in_the_plane_A": [[4.0782, -2.3546, 0.0], [4.0782, 2.3546, 0.0]], "lower_crystal": {"fills_the_heights_below_A": 3.329, "vectors_A": [[1.3594, -2.3546, 0.0], [2.7188, 0.0, 0.0], [1.3594, -0.7849, 2.2199]], "atoms_A": [["Ir", 0.68, 1.179, 6.659]]}, "atoms_between_A": [["Ir", 3.399, -0.39, 4.45], ["Ir", 6.118, -0.39, 4.426], ["Ir", 0.68, -0.39, 4.45], ["Ir", 4.756, -1.176, 6.656], ["Ir", 3.401, 1.178, 6.656], ["Ir", 2.04, -1.173, 6.656], ["Ir", 2.04, 0.277, 8.916], ["Ir", 4.656, 0.454, 8.916], ["Ir", 3.501, -1.901, 8.916], ["O", 6.118, -0.39, 9.99], ["Ir", 0.68, -0.39, 11.163], ["Ir", 3.399, -0.39, 11.163], ["Ir", 4.786, -1.158, 13.278], ["Ir", 3.371, 1.196, 13.278], ["Ir", 6.118, 1.148, 13.278], ["Ir", 6.118, -0.39, 15.479], ["Ir", 0.68, -0.39, 15.514], ["Ir", 3.399, -0.39, 15.514], ["Ir", 2.04, 0.395, 17.713], ["Ir", 4.758, 0.395, 17.714], ["Ir", 3.399, -1.96, 17.714], ["Ir", 4.759, -1.175, 19.938], ["Ir", 3.399, 1.18, 19.938], ["Ir", 2.04, -1.175, 19.938], ["Ir", 3.399, -0.39, 22.163], ["Ir", 0.68, -0.39, 22.163], ["Ir", 6.118, -0.39, 22.152]], "upper_crystal": {"fills_the_heights_above_A": 23.273, "vectors_A": [[-1.3594, 2.3546, 0.0], [-2.7188, 0.0, 0.0], [-1.3594, 0.7849, 2.2199]], "atoms_A": [["Ir", 0.68, 1.18, 19.943]]}}, "run_times": ["r²SCAN relaxation between two leads, in our DFT code, 2 runs (15 to 45 atoms): 10 to 249 s each on 16 vCPUs (AMD EPYC, Intel Xeon 6975P-C).", "r²SCAN relaxation of a bicrystal and its third vector, in our DFT code, 2 runs (144 atoms): 71 to 531 s each on 32 vCPUs (AMD EPYC 9755).", "r²SCAN relaxation between two leads, in our DFT code, 2 runs (75 to 180 atoms): 257 to 1,438 s each on 32 vCPUs (AMD EPYC 9755).", "r²SCAN transmission in our DFT code, in which at least one calculation stopped for want of memory: 1,021 s on 32 vCPUs (AMD EPYC).", "r²SCAN transmission in our DFT code (276 atoms): 479 s on one H100.", "PBEsol transmission in our DFT code, in which at least one calculation stopped for want of memory (276 atoms): 696 s on 32 vCPUs (AMD EPYC).", "PBEsol transmission in our DFT code (276 atoms): 450 s on one H100.", "LAK transmission in our DFT code, in which at least one calculation stopped for want of memory: 631 s on 32 vCPUs (AMD EPYC 9755).", "LAK transmission in our DFT code (276 atoms): 501 s on one H100.", "transmission in our DFT code, with no result as it ran out of memory: 206 s on one H100.", "PBEsol+SOC transmission in our DFT code, in which at least one calculation stopped for want of memory: 4 s on 32 vCPUs (AMD EPYC).", "PBEsol+SOC transmission in our DFT code, 2 runs (115 to 276 atoms): 481 to 6,038 s each on one H100.", "r²SCAN transmission in our DFT code, 2 runs (23 to 69 atoms): 168 to 2,927 s each on 16 vCPUs (Intel Xeon 6975P-C, Intel Xeon Platinum 8488C).", "PBEsol transmission in our DFT code, 2 runs (23 to 69 atoms): 210 to 1,465 s each on 16 vCPUs (Intel Xeon 6975P-C, Intel Xeon Platinum 8488C).", "LAK transmission in our DFT code, 2 runs (23 to 69 atoms): 182 to 1,541 s each on 16 vCPUs (Intel Xeon 6975P-C).", "PBEsol+SOC transmission in our DFT code, 2 runs (23 to 69 atoms): 199 to 4,002 s each on 32 vCPUs (AMD EPYC).", "r²SCAN relaxation of a bicrystal and its third vector, in our DFT code, 4 runs (36 to 60 atoms): 13 to 398 s each on 16 vCPUs (Intel Xeon 6975P-C, Intel Xeon Platinum 8488C).", "r²SCAN transmission in our DFT code (115 atoms): 1,590 s on 32 vCPUs (Intel Xeon).", "PBEsol transmission in our DFT code (115 atoms): 1,257 s on 32 vCPUs (Intel Xeon).", "LAK transmission in our DFT code (115 atoms): 1,945 s on 32 vCPUs (AMD EPYC 9755)."]}